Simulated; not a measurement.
{"formula": "TlAuBr2", "space_group": "C2/m", "property": "band gap", "method": {"name": "HSE06, without phonons or spin–orbit coupling, but for the values that name the coupling", "program": "dft", "known_error": "In our tests on ten halides of Tl or Pb, HSE06 without spin–orbit coupling missed the measured gap by 0.3 eV on average, either way."}, "notes": ["The change that spin–orbit coupling makes to the gap is from HSE06 made self-consistent with it.", "In our tests on five halides of Tl or Pb, HSE06's gap with the coupling was 0.4 to 1.0 eV narrower than the measured one.", "Coordinates of k are in the reciprocal axes of the conventional cell."], "caution": "The crystal's structure or ground state is in some doubt; see the notes after the results.", "structure": {"cell": {"a": 5.878, "b": 5.895, "c": 7.206, "beta": 107.4}, "sites": [["Tl", "2a", 0, 0, 0], ["Au", "2c", 0, 0, 0.5], ["Br", "4i", 0.3889, 0, 0.7403]], "relaxed_in": "r²SCAN+rVV10", "starting_structure": "a calculated one from the Alexandria database"}, "values": {"band_gap_eV": 2.94, "gap_type": "indirect", "valence_top_at": "zone-boundary point k = (0.5, 0.5, 0)", "conduction_bottom_at": "zone-boundary point k = (1, 0, −0.5)", "least_direct_gap_eV": 3.31, "least_direct_gap_at": "zone-boundary point k = (1, 0, −0.5)", "band_gap_with_spin_orbit_eV": 2.7, "least_direct_gap_with_spin_orbit_eV": 3.1}, "ground_state": {"method": "r²SCAN+rVV10", "program": "dft", "energy_above_hull_meV_per_atom": 82, "band_gap_eV": 2.25, "band_gap_with_spin_orbit_eV": 2.0, "magnetic_order": "none"}, "notes_on_the_results": {"notes": ["The remaining notes are on the crystal's structure and ground state.", "The crystal's relaxation moved far from the starting structure."]}, "run_times": {"this_property": ["HSE06 single point with band energies, 2 runs (4 atoms): 6 s (30 k-points, bands at 2 k-points) and 12 s (96 k-points, bands at 8 k-points) on 16 vCPUs (Intel Xeon).", "HSE06+SOC single point with band energies (4 atoms, 30 k-points, bands at 2 k-points): 44 s on 16 vCPUs (Intel Xeon).", "Together these used 17 vCPU-minutes."]}}